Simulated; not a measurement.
{"series": "Li on Zn's site in different crystals, at a charge of −1, as a scatterer of heat", "what_changes": "the host, in order of its own conductivity", "about": "These values are gathered from the members' own records, and the series may have further members that aren't given here. A pair of members is compared in the methods that have both. The methods disagree on it if two put it in opposite orders, each by more than any stated margin, and it's otherwise too close to tell if one is within that margin. Signs are counted likewise. A percentage is null where the mean size is within the margin. Agreement between methods doesn't show that they're right.", "quantities": [{"quantity": "the thermal resistivity that 1e20 defects per cm³ add at 300 K, in m K/kW", "methods_and_checks": ["Each value is from VASP's force constants in that method, our T-matrix for one defect, and phono3py's Boltzmann equation, with our own sum over the three lowest branches. HSE06 and PBEsol take part of their force constants from r²SCAN, so the three aren't independent. Scattering by free carriers is left out, and for dopants that give them the measured added resistivity is typically four times r²SCAN's. For other impurities r²SCAN's is typically off by a factor of 1.6, either way. Both missed our pass mark of 1.5. Defects nearly always lower the conductivity, so the tally of signs says little here."], "members": [{"member": "ordered InGaZnO4", "r²SCAN": 4.44, "HSE06": 4.21, "PBEsol": 4.54}, {"member": "ZnO", "r²SCAN": 5.25, "HSE06": 4.56, "PBEsol": 5.19}], "agreement": {"all methods": {"on_each_member's_sign": {"agree": 2, "disagree": 0}, "on_each_pair's_order": {"agree": 1, "disagree": 0}}, "HSE06 against r²SCAN": {"on_each_member's_sign": {"agree": 2, "disagree": 0}, "on_each_pair's_order": {"agree": 1, "disagree": 0}, "mean_difference": -0.46, "mean_absolute_difference_as_percent_of_the_mean_size": 9.5, "mean_absolute_difference_in_changes_between_members_as_percent_of_their_mean_size": 56.8}, "PBEsol against r²SCAN": {"on_each_member's_sign": {"agree": 2, "disagree": 0}, "on_each_pair's_order": {"agree": 1, "disagree": 0}, "mean_difference": 0.02, "mean_absolute_difference_as_percent_of_the_mean_size": 1.7, "mean_absolute_difference_in_changes_between_members_as_percent_of_their_mean_size": 19.8}}}, {"quantity": "the fall in the conductivity, as a mean over directions, at 300 K with 1e20 defects per cm³, in per cent", "methods_and_checks": ["Each value is from VASP's force constants in that method, our T-matrix for one defect, and phono3py's Boltzmann equation, with our own sum over the three lowest branches. HSE06 and PBEsol take part of their force constants from r²SCAN, so the three aren't independent. Scattering by free carriers is left out, and for dopants that give them the measured added resistivity is typically four times r²SCAN's. For other impurities r²SCAN's is typically off by a factor of 1.6, either way. Both missed our pass mark of 1.5. Defects nearly always lower the conductivity, so the tally of signs says little here."], "members": [{"member": "ordered InGaZnO4", "r²SCAN": 9.9, "HSE06": 9.7, "PBEsol": 9.6}, {"member": "ZnO", "r²SCAN": 19.3, "HSE06": 19.0, "PBEsol": 18.6}], "agreement": {"margin": 1.0, "all methods": {"on_each_member's_sign": {"agree": 2, "disagree": 0}, "on_each_pair's_order": {"agree": 1, "disagree": 0}}, "HSE06 against r²SCAN": {"on_each_member's_sign": {"agree": 2, "disagree": 0}, "on_each_pair's_order": {"agree": 1, "disagree": 0}, "mean_difference": -0.25, "mean_absolute_difference_as_percent_of_the_mean_size": 1.7, "mean_absolute_difference_in_changes_between_members_as_percent_of_their_mean_size": 1.1}, "PBEsol against r²SCAN": {"on_each_member's_sign": {"agree": 2, "disagree": 0}, "on_each_pair's_order": {"agree": 1, "disagree": 0}, "mean_difference": -0.5, "mean_absolute_difference_as_percent_of_the_mean_size": 3.4, "mean_absolute_difference_in_changes_between_members_as_percent_of_their_mean_size": 4.3}}}, {"quantity": "the guest's mean stiffness against being moved alone, as a change in per cent from that of the atom that it replaces", "methods_and_checks": ["Each value is from VASP's force constants in that method, our T-matrix for one defect, and phono3py's Boltzmann equation, with our own sum over the three lowest branches. HSE06 and PBEsol take part of their force constants from r²SCAN, so the three aren't independent. Scattering by free carriers is left out, and for dopants that give them the measured added resistivity is typically four times r²SCAN's. For other impurities r²SCAN's is typically off by a factor of 1.6, either way. Both missed our pass mark of 1.5."], "members": [{"member": "ordered InGaZnO4", "r²SCAN": -61.0, "HSE06": -64.0, "PBEsol": -62.0}, {"member": "ZnO", "r²SCAN": -57.0, "HSE06": -61.0, "PBEsol": -57.0}], "agreement": {"margin": 2.0, "all methods": {"on_each_member's_sign": {"agree": 2, "disagree": 0}, "on_each_pair's_order": {"agree": 1, "disagree": 0}}, "HSE06 against r²SCAN": {"on_each_member's_sign": {"agree": 2, "disagree": 0}, "on_each_pair's_order": {"agree": 1, "disagree": 0}, "mean_difference": -3.5, "mean_absolute_difference_as_percent_of_the_mean_size": 5.9, "mean_absolute_difference_in_changes_between_members_as_percent_of_their_mean_size": 25.0}, "PBEsol against r²SCAN": {"on_each_member's_sign": {"agree": 2, "disagree": 0}, "on_each_pair's_order": {"agree": 1, "disagree": 0}, "mean_difference": -0.5, "mean_absolute_difference_as_percent_of_the_mean_size": 0.8, "mean_absolute_difference_in_changes_between_members_as_percent_of_their_mean_size": 25.0}}}]}